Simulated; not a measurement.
{"property": "hyperfine couplings of a paramagnetic defect, as ESR and ENDOR would see them", "host": "3C-SiC", "formula": "SiC", "defect": "Si on a site of C", "symbol": "Si_C", "charge": 1, "spin_S": "1/2", "method": "Every coupling is calculated by DFT, and not measured, in the plane-wave PAW program VASP 6.6.1 (a patched build), with the tensors as in Szász, Hornos, Marsman and Gali (Phys. Rev. B 88, 075202). Each is under its method's name: the screened hybrid HSE06; DD-PBE0, an unscreened hybrid with a share of 1/ε∞ = 0.153 of exact exchange (with ε∞ from r²SCAN in our DFT code); the meta-GGA r²SCAN; or the GGA PBEsol. With less exact exchange a trapped carrier tends to spread further. The cell has 216 sites, on r²SCAN's lattice from our DFT code, with the Γ point alone, a cutoff of 400 eV and the PAW files C and Si_GW. The starting structure and the spin came from an earlier search over sites, shapes and spins, in r²SCAN and HSE06 in our DFT code. That state was first relaxed more tightly in HSE06 in that program. HSE06 relaxed it at that spin, aiming at forces under 0.05 eV/Å. Each method was then made self-consistent at that one structure and spin, from HSE06's orbitals. The contact term includes VASP's perturbative term for the core's polarisation at C, which VASP finds with a GGA's potential in every method. It leaves out the frozen core's polarisation at Si. The calculation is scalar-relativistic, with no spin–orbit coupling, and so has no g shift and no orbital term. It has no vibrations either. Nuclear spins, moments and abundances are from EasySpin's table, after Stone (IAEA INDC(NDS)-0658 and 0650).", "lab_check": "For nuclei other than transition-metal guests' own, the method passed its check against 73 measured couplings of 45 centres: HSE06's median error in a coupling's size was 7%, with 65 within 30%. DD-PBE0's was 7%, r²SCAN's 10% and PBEsol's 19%. HSE06's median error in 16 measured quadrupole couplings' sizes was 8%, and 58 of 71 centres had the point group of their source's model. Signs weren't checked, and many of the measured values were read from abstracts or from others' tables. Another 8 measured centres have no finished calculation.", "known_error": "In tests in HSE06 on a few centres, the largest coupling of the atom with the most spin changed by up to 7% in a cell twice as large (5 centres, in SiC, AlN, Si₃N₄ and HfO₂), by up to 3% with a higher cutoff and finer grids (9 centres), and by under 1% when relaxed further (10). In the first two of those tests, weaker couplings changed by up to 11% and 6%. All of those were at the Γ point. For five more centres in smaller cells of InGaZnO₄, In₂O₃ and ZnO, three of them at a mean-value point, the higher cutoff and finer grids changed none by over 4%. In narrower gaps the spin reaches further, and the errors are larger: for Se⁺ in Si, in PBEsol, 512 sites on a mesh changed the nearest Si's coupling by about 20%, and a weaker one by over a factor of two. Each PAW file was tested on a few small radicals or free ions, against all-electron X2C in PySCF in the same functional, with the coupling's operator by our own code. Each isotope below has VASP's error in a for the worst test with s-like spin, and for the worst with pure p or d spin, whose a comes from polarisation alone, where there was such a test. Those errors are percentages of the all-electron HSE06 value, and a positive one lies on the side away from zero. With p or d spin, much of r²SCAN's and PBEsol's difference from HSE06 in a is this error in the core's treatment, so b and the atoms' spins compare the functionals more fairly. The field gradients weren't tested in that way. Quadrupole couplings of B, Zn, Ga, Ge and In may be somewhat off. Searching 47 defects again, with three times the random moves, found a state that was over 0.1 eV lower at 5 of their 154 stable charges (3%), all in oxides.", "definitions": "Couplings are for H = S·A·I, with the state's whole spin S, and include the sign of the isotope's magnetic moment. The isotropic part a is the contact term. The axial part b is half of the dipolar principal value of largest size, so an axial tensor has a + 2b along its axis and a − b across it. At g = 2, 28.0 MHz splits a line by 1 mT. Vzz is the electric field gradient's principal value of largest size, and η is |Vxx − Vyy|/|Vzz|. In the methods other than HSE06, b and Vzz are from the principal values whose axes lie nearest to HSE06's. An atom's spin is the net spin, in electrons, of all the space that is nearer to it than to any other atom, so a vacancy's is shared among its neighbours. The parts by angular momentum are those within its PAW sphere, which misses much of a diffuse orbital and can take in some of a neighbour's. Places are in Å from the defect's middle. They and the axes are in the Cartesian frame of the primitive cell below. A small v is a vacancy.", "notes": ["No mesh was run in this host to show the one k-point's error. In most centres in 4H-SiC a mesh moves some shell's coupling by over a tenth in PBEsol, so some here are probably as rough."], "structure_in_HSE06": {"in_words": "One Si lies on a 4-fold site of C, with 4 Si at 2.16 to 2.25 Å.", "atoms_as_element_x_y_z_spin": ["Si 0.00 0.00 0.00 0.25", "Si 1.22 1.31 -1.22 0.01", "Si 1.22 -1.22 1.31 0.01", "Si -1.31 -1.22 -1.22 0.01", "Si -1.30 1.30 1.30 0.15"]}, "spin_on_all_atoms_by_element": {"HSE06": {"C": 0.5, "Si": 0.5}, "DD-PBE0": {"C": 0.52, "Si": 0.48}, "r²SCAN": {"C": 0.57, "Si": 0.43}, "PBEsol": {"C": 0.57, "Si": 0.43}}, "isotopes": {"²⁹Si": {"I": "1/2", "γ/2π_MHz/T": -8.465, "natural_abundance_percent": 4.6832, "tests_on_radicals": {"with s-like spin": {"all_electron_a_in_HSE06_MHz": -416, "VASP's_error_percent": {"HSE06": 1, "r²SCAN": -5, "PBEsol": 2}}, "with pure p spin": {"all_electron_a_in_HSE06_MHz": -145, "VASP's_error_percent": {"HSE06": 3, "PBEsol": 8}}, "VASP's_error_in_b_in_HSE06_percent": -1}}, "¹³C": {"I": "1/2", "γ/2π_MHz/T": 10.708, "natural_abundance_percent": 1.07, "tests_on_radicals": {"with s-like spin": {"all_electron_a_in_HSE06_MHz": 288, "VASP's_error_percent": {"HSE06": 1, "r²SCAN": 9, "PBEsol": 5}}, "with pure p spin": {"all_electron_a_in_HSE06_MHz": 83.2, "VASP's_error_percent": {"HSE06": 5, "r²SCAN": 40, "PBEsol": 19}}, "VASP's_error_in_b_in_HSE06_percent": 3}}}, "about_the_shells": "No symmetry was imposed on the runs. The approximate point group has those of the crystal's operations that keep the nearby atoms within 0.07 Å (0.2 Å in a flexible network, if its bonds match), and the main spins and their couplings within 15%, in HSE06 or on a mesh if one was run. Spins and tensors are averaged over it, since the supercell and its k-point often have less symmetry than the defect. Where they split like nuclei by more than that, the group found is too low. A shell is the nuclei of one element that lie about as far from the defect's middle and whose principal values match within about 5% of the largest, by symmetry or by chance. Its values are their mean, and its place, neighbours and axis are those of one of them. Only the defect's own atoms, those with the most spin and the most strongly coupled are given, and none that lies nearly as close to the defect's image in the next cell. The values are for one frozen structure, whose spin can be gathered on fewer atoms than ESR finds. A real centre that hops or tunnels between like distortions shows their average, and one on another of the host's sites may differ.", "approximate_point_group": "C3v", "shells": [{"nucleus": "²⁹Si", "count": 1, "role": "the defect's own and the one with the most spin in HSE06", "place_Å": "0.00 0.00 0.00", "neighbours": "4 Si at 2.16 to 2.25 Å", "spin_on_each_atom": {"HSE06": 0.255, "DD-PBE0": 0.237, "r²SCAN": 0.221, "PBEsol": 0.193}, "spin_in_its_sphere_in_HSE06": {"s": 0.003, "p": 0.132, "d": 0.008}, "isotropic_a_MHz": {"DD-PBE0": -2.29, "r²SCAN": -24.2}, "axial_b_MHz": {"HSE06": -43.1, "DD-PBE0": -40.2, "r²SCAN": -36.9, "PBEsol": -32.2}, "principal_values_in_HSE06_MHz": [-86.1, 43.3, 43.3], "axis_of_b_in_HSE06": "-0.58 0.58 0.58"}, {"nucleus": "²⁹Si", "count": 1, "place_Å": "-1.30 1.30 1.30", "from_the_nearest_atom_with_the_most_spin_Å": 2.25, "neighbours": "3 C at 1.85 Å and 1 Si at 2.25 Å", "spin_on_each_atom": {"HSE06": 0.145, "DD-PBE0": 0.134, "r²SCAN": 0.118, "PBEsol": 0.108}, "spin_in_its_sphere_in_HSE06": {"s": 0.002, "p": 0.067, "d": 0.018}, "isotropic_a_MHz": {"DD-PBE0": -3.1, "r²SCAN": -14.2}, "axial_b_MHz": {"HSE06": -24.7, "DD-PBE0": -22.7, "r²SCAN": -20.1, "PBEsol": -17.8}, "principal_values_in_HSE06_MHz": [-51.3, 22.8, 22.8], "axis_of_b_in_HSE06": "0.58 -0.58 -0.58"}, {"nucleus": "¹³C", "count": 3, "place_Å": "-0.01 2.24 2.24", "from_the_nearest_atom_with_the_most_spin_Å": 3.16, "neighbours": "4 Si at 1.85 to 1.90 Å", "spin_on_each_atom": {"HSE06": 0.067, "DD-PBE0": 0.065, "r²SCAN": 0.064, "PBEsol": 0.059}, "spin_in_its_sphere_in_HSE06": {"s": 0.003, "p": 0.039}, "isotropic_a_MHz": {"DD-PBE0": 9.56, "r²SCAN": 14.8}, "core's_part_of_a_in_HSE06_MHz": -8.15, "axial_b_MHz": {"HSE06": 7.38, "DD-PBE0": 7.18, "r²SCAN": 7.17, "PBEsol": 6.3}, "principal_values_in_HSE06_MHz": [26.0, 4.02, 3.62], "axis_of_b_in_HSE06": "-0.19 0.69 0.69"}, {"nucleus": "¹³C", "count": 3, "place_Å": "2.20 0.03 -2.20", "from_the_nearest_atom_with_the_most_spin_Å": 3.11, "neighbours": "4 Si at 1.88 to 1.90 Å", "spin_on_each_atom": {"HSE06": 0.043, "DD-PBE0": 0.043, "r²SCAN": 0.045, "PBEsol": 0.041}, "spin_in_its_sphere_in_HSE06": {"s": 0.002, "p": 0.026}, "isotropic_a_MHz": {"DD-PBE0": 5.41, "r²SCAN": 9.22}, "core's_part_of_a_in_HSE06_MHz": -5.33, "axial_b_MHz": {"HSE06": 4.79, "DD-PBE0": 4.79, "r²SCAN": 5.01, "PBEsol": 4.48}, "principal_values_in_HSE06_MHz": [16.0, 1.73, 1.62], "axis_of_b_in_HSE06": "0.68 -0.30 -0.68"}, {"nucleus": "²⁹Si", "count": 3, "place_Å": "1.22 1.31 -1.22", "from_the_nearest_atom_with_the_most_spin_Å": 2.16, "neighbours": "3 C at 1.86 to 1.88 Å and 1 Si at 2.16 Å", "spin_on_each_atom": {"HSE06": 0.014, "DD-PBE0": 0.013, "r²SCAN": 0.011, "PBEsol": 0.013}, "spin_in_its_sphere_in_HSE06": {"s": -0.001, "p": 0.004, "d": 0.005}, "isotropic_a_MHz": {"DD-PBE0": 7.38, "r²SCAN": 7.39}, "axial_b_MHz": {"HSE06": -2.27, "DD-PBE0": -2.17, "r²SCAN": -1.94, "PBEsol": -1.91}, "principal_values_in_HSE06_MHz": [10.6, 10.0, 3.52], "axis_of_b_in_HSE06": "-0.67 -0.30 0.67"}, {"nucleus": "²⁹Si", "count": 3, "place_Å": "-1.12 3.33 3.33", "from_the_nearest_atom_with_the_most_spin_Å": 4.84, "neighbours": "4 C at 1.87 to 1.90 Å", "spin_on_each_atom": {"HSE06": 0.014, "DD-PBE0": 0.014, "r²SCAN": 0.013, "PBEsol": 0.013}, "spin_in_its_sphere_in_HSE06": {"s": 0.001, "p": 0.008, "d": 0.004}, "isotropic_a_MHz": {"DD-PBE0": -3.67, "r²SCAN": -3.69}, "axial_b_MHz": {"HSE06": -3.18, "DD-PBE0": -3.1, "r²SCAN": -2.91, "PBEsol": -2.71}, "principal_values_in_HSE06_MHz": [-0.71, -0.42], "axis_of_b_in_HSE06": "-0.56 0.58 0.58"}, {"nucleus": "¹³C", "count": 3, "place_Å": "-4.40 4.40 0.02", "from_the_nearest_atom_with_the_most_spin_Å": 6.22, "neighbours": "4 Si at 1.87 to 1.89 Å", "spin_on_each_atom": {"HSE06": 0.017, "DD-PBE0": 0.018, "r²SCAN": 0.019, "PBEsol": 0.018}, "spin_in_its_sphere_in_HSE06": {"s": 0.001, "p": 0.01}, "isotropic_a_MHz": {"DD-PBE0": 3.57, "r²SCAN": 5.0}, "core's_part_of_a_in_HSE06_MHz": -2.11, "axial_b_MHz": {"HSE06": 1.96, "DD-PBE0": 2.0, "r²SCAN": 2.14, "PBEsol": 2.0}, "principal_values_in_HSE06_MHz": [7.88, 2.02, 1.99], "axis_of_b_in_HSE06": "0.70 -0.70 0.13"}, {"nucleus": "¹³C", "count": 3, "place_Å": "4.35 -4.35 0.02", "from_the_nearest_atom_with_the_most_spin_Å": 6.15, "neighbours": "4 Si at 1.87 to 1.89 Å", "spin_on_each_atom": {"HSE06": 0.01, "DD-PBE0": 0.011, "r²SCAN": 0.013, "PBEsol": 0.013}, "spin_in_its_sphere_in_HSE06": {"p": 0.006}, "isotropic_a_MHz": {"DD-PBE0": 1.59, "r²SCAN": 2.73}, "core's_part_of_a_in_HSE06_MHz": -1.3, "axial_b_MHz": {"HSE06": 1.19, "DD-PBE0": 1.27, "r²SCAN": 1.45, "PBEsol": 1.42}, "principal_values_in_HSE06_MHz": [4.13, 0.57, 0.53], "axis_of_b_in_HSE06": "-0.70 0.70 0.08"}], "agreement_between_methods": {"about": "Each is against HSE06. The overlap is 1 − Σ|s − s′|/Σ(|s| + |s′|) over all atoms, and is 1 where their spins are the same. The counts and the mean are over the shells above that have a principal value of 5 MHz or more in HSE06, and the mean is of the changes' sizes, in the principal value whose axis lies nearest to that of HSE06's largest.", "DD-PBE0": {"overlap_of_the_atoms'_spins": 0.97, "shells_with_the_same_sign_of_a": "6 of 7", "same_strongest_shell": true, "mean_change_in_the_largest_principal_value_percent": 5}, "r²SCAN": {"overlap_of_the_atoms'_spins": 0.92, "shells_with_the_same_sign_of_a": "6 of 7", "same_strongest_shell": true, "mean_change_in_the_largest_principal_value_percent": 12}, "PBEsol": {"overlap_of_the_atoms'_spins": 0.87, "shells_with_the_same_sign_of_a": "6 of 7", "same_strongest_shell": true, "mean_change_in_the_largest_principal_value_percent": 16}}, "host_crystal": {"space_group": "F-43m", "primitive_cell_Å": ["2.1783 -2.1783 0.0000", "-2.1783 0.0000 -2.1783", "2.1783 2.1783 0.0000"], "supercell_matrix": [[-3, 0, 3], [-3, 0, -3], [-3, -6, -3]], "nearest_image_Å": 13.1}, "run_times": ["a rough start in PBEsol or PBEsol+U, an HSE06 relaxation, and the couplings in HSE06 and then in the three other methods, in VASP (216 atoms): 4,991 s on 16 vCPUs (Intel Xeon)."]}